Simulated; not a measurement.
{"formula": "Ti3Pd2Zn3", "space_group": "Immm", "property": "a calculation that gave no result", "of": {"calculation": "magnetocrystalline anisotropy", "settings": {"functional": "r2SCAN", "self-consistent": false}}, "method": {"name": "magnetocrystalline anisotropy, for the crystal as relaxed in r²SCAN", "program": "dft"}, "notes": ["The remaining notes are on the crystal's structure and ground state.", "r²SCAN can give a metal moments that are too large, or that the real one lacks, and can choose the wrong order."], "caution": "The crystal's structure or ground state is in some doubt; see the notes after the results.", "structure": {"cell": {"a": 3.839, "b": 4.001, "c": 15.607}, "sites": [["Ti", "2a", 0, 0, 0], ["Ti", "4j", 0.5, 0, 0.3693], ["Pd", "4i", 0, 0, 0.2473], ["Zn", "2c", 0.5, 0.5, 0], ["Zn", "4j", 0.5, 0, 0.127]], "relaxed_in": "r²SCAN", "starting_structure": "a calculated one from the Alexandria database"}, "ground_state": {"method": "r²SCAN", "program": "dft", "energy_above_hull_meV_per_atom": 46, "magnetic_order": "antiferromagnetic"}, "notes_on_the_results": {"notes": ["The anisotropy is not settled, since the spins' response to spin–orbit coupling could not be solved.", "The remaining notes are on the crystal's structure and ground state.", "A non-collinear magnetic order, of which none was calculated, is likely to be lower.", "In its magnetic order, a distortion strains the crystal by up to 0.2%, which is averaged out in the structure that is given."]}, "run_times": {"this_calculation": ["r²SCAN single point with force-theorem magnetic anisotropy, stopped by an error (16 atoms, 200 k-points, spin-polarised): 70 s on 16 vCPUs (AMD EPYC)."]}}